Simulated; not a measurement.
{"property": "the formation energy and dipole of a step, from a vicinal face", "crystal": "MoSi₂, in the C11b structure", "terrace": "(110)", "step": "the step along [3-31]", "vicinal_face": "(5 4 -3)", "PBEsol_sizes_ang": {"terraces' width": 10.16, "step's period": 7.82, "step's height": 2.26}, "series": ["The step along [3-31] on MoSi₂(110), by the terraces' width", "The step along [3-31] between (110) terraces, on the (5 4 -3) faces of C11b crystals, by the crystal"], "method": "Plane-wave PAW DFT in VASP 6.6.1, in r²SCAN+rVV10, PBEsol, RPBE and LDA, with the datasets Si and Mo_pv (made for PBE), a cutoff of 400 eV and 0.3 eV of first-order Methfessel–Paxton smearing, from which the energies are extrapolated to none. In rVV10, b is 11.95. PBEsol relaxed the atoms, keeping their symmetry, until no force passed 0.007 eV/Å, with rough real-space projectors and 10 k-points in the whole zone. Each method's energy is a single point on that structure, stretched to the method's own bulk lattice, on 47 k-points in PBEsol and as dense a mesh in the others. Each slab's energy includes a small correction for the truncation of its Ewald sum. The runs have no spin. There is no spin–orbit, zero-point or thermal term. No reconstruction was tried, though some real faces and edges have one.", "definitions": "A vicinal face is a regular staircase of terraces and steps, each one layer high. The step's energy is the face's energy less that of its terraces, for each period or length of step, so it includes the steps' interaction at this spacing. The terraces' part is read from a straight line through the energies of relaxed flat slabs of 4 to 12 layers, whose single points have 625 k-points, at as many Mo atoms for the area projected on the terrace. That fit, and the mean that gives the terrace's work function, weight the thicker slabs more. No edge with partly filled rows or swapped atoms was tried. The dipole is the fall in the work function from the flat terrace's, times the face's area for each period of step and the vacuum's permittivity, and is positive with its positive end outward. Each slab was cut from the bulk crystal with a centre of inversion, so that its two faces are alike, and no atom is held. Lengths are in Å, and atoms are listed from the outermost in. Neighbours are those within 3.13 Å as cut. An atom's move and the mean change in its distances to them are from the slab as cut. Its d centre is the mean energy of its filled d states, relative to the Fermi level.", "known_errors": "This method missed our check against 13 measured step energies, some of which are free energies at high temperature. r²SCAN+rVV10's median error was 17% (PBEsol 11%, LDA 14%, RPBE 41%), within our mark of 20%, but only 61% of clearly different pairs came in the right order, where we asked for 80%. Its eight values on Cu, Ag, Pt and Pb were all within 20%, and two on TiN(100) within 31%. On Nb(110) it was five times the measured value, whose surface probably held oxygen. Its dipoles were 28% under the measured one on Cu(111), and 76% under on Pt(111). In PBEsol tests, steps' energies on Cu(111), Cu(100), Ru(0001), Mo(110) and Ir(111) stayed within ±1.5% in slabs 16 to 24 Å thick. Al's were up to 17% higher at 18 Å than at 24 Å with a denser k-mesh and wider smearing, and their dipoles were up to 3.5 times as large, or of the other sign. From 24 to 36 Å, four of Al's then stayed within ±3%, though their dipoles still moved by 10 to 28%. One on Ir(110) varied by ±9% from 18 to 30 Å, one on Pb(100) by ±10% from 18 to 24 Å, and one on Pb(111) by ±13% from 18 to 36 Å. On wide terraces of Cu and Ag, a k-mesh 1.7 times as dense each way moved them by 1 to 3%. Relaxing in each method moved those on Cu, Ru, Mo and TiN(100) by at most 0.5%. None of 13 steps found a lower structure when shaken in a cell twice as long.", "step_energy_meV_per_period": {"r²SCAN+rVV10": 1115, "PBEsol": 1148, "RPBE": 869, "LDA": 1178}, "step_energy_meV_per_ang": {"r²SCAN+rVV10": 142.4, "PBEsol": 146.9, "RPBE": 109.9, "LDA": 151.2}, "agreement": "The methods agree on its sign, and their range is 29% of their mean.", "changes_in_PBEsol's_energy_per_period_in_numerical_checks": {"a slab about 13 Å thick in place of 18": "+17 meV (1%)", "a k-mesh about 1.25 times as coarse each way": "+0 meV (0%)", "the two flat slabs of the nearest thicknesses in place of the line through all": "-12 meV (1%)"}, "trial_with_spin": "In r²SCAN+rVV10, on the relaxation's k-mesh and begun with 1 μB on each transition-metal atom, the thinner slab kept no moment over 0.05 μB.", "vicinal_face's_surface_energy_J_per_m2": {"r²SCAN+rVV10": 2.731, "PBEsol": 2.611, "RPBE": 2.139, "LDA": 2.678}, "vicinal_face's_work_function_eV": {"r²SCAN+rVV10": 4.18, "PBEsol": 4.2, "RPBE": 4.01, "LDA": 4.39}, "step_dipole_debye_per_period": {"r²SCAN+rVV10": 0.005, "PBEsol": 0.082, "RPBE": 0.037, "LDA": 0.078}, "change_in_PBEsol's_dipole_on_the_thinner_slab": "-0.017 debye (21%)", "in_PBEsol": {"missing_neighbours_per_period_beyond_the_terraces'": 6.0, "fall_in_the_step's_energy_by_relaxation_meV_per_period": 256, "slab": {"face": "(5 4 -3)", "atoms": {"Mo": 36, "Si": 72}, "thickness_in_the_terrace's_layers": 8.0, "cell_ang": [[7.818, 0.0, 0.0], [1.948, 10.407, 0.0], [0.0, 0.0, 29.1]], "upper_face's_atoms_that_lack_neighbours": ["Si at 5.31 7.26 23.11; 6 neighbours; moved by +0.10 -0.08 -0.01; bonds -0.7%", "Mo at 7.83 7.31 23.00; 6 neighbours; moved by +0.02 -0.03 -0.11; bonds -3.2%; d centre -2.18 eV", "Si at 2.56 7.32 22.96; 6 neighbours; moved by -0.04 -0.03 -0.16; bonds -1.5%", "Si at 6.49 5.18 22.58; 8 neighbours; moved by -0.02 +0.03 -0.04; bonds -0.9%", "Si at 1.29 5.14 22.54; 8 neighbours; moved by -0.01 +0.00 -0.09; bonds -1.2%", "Mo at 3.87 5.17 22.53; 8 neighbours; moved by -0.03 +0.03 -0.10; bonds -1.0%; d centre -2.43 eV", "Si at 5.20 2.91 22.11; 8 neighbours; moved by -0.01 -0.03 -0.03; bonds +0.0%", "Si at 2.60 2.96 22.10; 8 neighbours; moved by -0.01 +0.02 -0.03; bonds -0.2%", "Mo at 7.81 2.98 22.04; 8 neighbours; moved by -0.01 +0.04 -0.10; bonds -1.0%; d centre -2.38 eV", "Si at 6.51 0.77 21.65; 8 neighbours; moved by +0.00 +0.04 +0.01; bonds -0.1%", "Si at 1.31 0.74 21.63; 8 neighbours; moved by +0.01 +0.00 -0.02; bonds -0.1%", "Mo at 3.91 0.76 21.54; 8 neighbours; moved by +0.00 +0.02 -0.11; bonds -1.5%; d centre -2.37 eV", "Si at 7.16 8.96 21.31; 9 neighbours; moved by +0.00 +0.02 +0.15; bonds +0.7%", "Si at 4.55 8.97 21.28; 9 neighbours; moved by -0.01 +0.04 +0.13; bonds +0.9%", "Mo at 1.97 8.92 21.13; 9 neighbours; moved by +0.02 -0.01 -0.02; bonds -0.5%; d centre -2.56 eV"]}}, "terrace's_surface_energy_J_per_m2": {"r²SCAN+rVV10": 2.573, "PBEsol": 2.443, "RPBE": 2.019, "LDA": 2.504}, "terrace's_work_function_eV": {"r²SCAN+rVV10": 4.18, "PBEsol": 4.24, "RPBE": 4.02, "LDA": 4.43}, "bulk_lattices_ang": {"r²SCAN+rVV10": {"a": 3.199, "c": 7.813}, "PBEsol": {"a": 3.191, "c": 7.822}, "RPBE": {"a": 3.229, "c": 7.898}, "LDA": {"a": 3.18, "c": 7.794}}, "run_times": ["r²SCAN+rVV10 fit of a bulk lattice, in VASP (3 atoms): 1,175 s on 16 vCPUs (AMD EPYC).", "PBEsol fit of a bulk lattice, in VASP (3 atoms): 464 s on 16 vCPUs (AMD EPYC).", "RPBE fit of a bulk lattice, in VASP (3 atoms): 415 s on 16 vCPUs (AMD EPYC).", "LDA fit of a bulk lattice, in VASP (3 atoms): 745 s on 16 vCPUs (AMD EPYC).", "PBEsol relaxation of a slab, in VASP, 4 runs (33 to 108 atoms): 960 to 4,768 s each on 32 vCPUs (AMD EPYC).", "r²SCAN+rVV10 single point of a slab, in VASP, 5 runs (33 to 108 atoms): 713 to 8,901 s each on 32 vCPUs (AMD EPYC).", "PBEsol relaxation of a slab, in VASP, 7 runs (12 to 30 atoms): 307 to 1,913 s each on 16 vCPUs (AMD EPYC, Intel Xeon).", "r²SCAN+rVV10 single point of a slab, in VASP, 7 runs (12 to 30 atoms): 735 to 4,265 s each on 16 vCPUs (AMD EPYC, Intel Xeon).", "PBEsol single point of a slab, in VASP, 5 runs (33 to 108 atoms): 1,569 to 5,973 s each on 32 vCPUs (AMD EPYC).", "PBEsol single point of a slab, in VASP, 7 runs (12 to 30 atoms): 276 to 1,912 s each on 16 vCPUs (AMD EPYC).", "RPBE single point of a slab, in VASP, 3 runs (33 to 108 atoms): 875 to 5,107 s each on 32 vCPUs (AMD EPYC, Intel Xeon).", "RPBE single point of a slab, in VASP, 7 runs (12 to 30 atoms): 281 to 1,930 s each on 16 vCPUs (AMD EPYC).", "LDA single point of a slab, in VASP, 3 runs (33 to 108 atoms): 1,580 to 4,622 s each on 32 vCPUs (AMD EPYC).", "LDA single point of a slab, in VASP, 7 runs (12 to 30 atoms): 268 to 1,947 s each on 16 vCPUs (AMD EPYC)."]}